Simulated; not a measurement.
{"formula": "ZnGa2S4", "space_group": "I-4", "property": "point defect", "of": {"defect": "S vacancy"}, "method": {"name": "HSE06 supercell at one k-point, with the atoms held where r²SCAN left them after a search in PBEsol, and corrected for its size", "program": "VASP 6.6.1, with our DFT code for the band gap and the permittivities, and pydefect 0.10.1 for the correction", "known_error": "Seven anion vacancies' levels were 0.5 eV from measured ones on average."}, "notes": ["Charges from +2 to −2 were calculated, in a supercell of 56 atoms whose images lie 10.6 Å apart. There, at one mean-value k-point, away from Γ, VASP relaxed 14 defect structures with PBEsol, and then, with r²SCAN, the best at each charge that the defect held. A relaxation stops, often at its first step in the second functional, once it is predicted to gain under 4 meV more in the first or 8 meV in the second, and that gain is counted. One that runs out of steps may have up to 50 meV left. The size correction (after Kumagai and Oba) uses a static permittivity of 8.4 to 8.9 by axis.", "Only the nearest neighbours are listed, so longer bonds may be left out.", "The remaining notes are on the crystal's structure and ground state.", "The gap in r²SCAN is typically 20 to 30% too narrow, by our tests."], "caution": "Some of these results are doubtful; see the notes after them.", "values": {"host_band_gap_eV": 3.54, "stable_charges": [2, 0, -2], "further_charges_may_be_stable": true, "transition_levels": [{"charges": "+2/0", "above_valence_band_eV": 1.32, "below_conduction_band_eV": 2.23}, {"charges": "0/-2", "above_valence_band_eV": 2.95, "below_conduction_band_eV": 0.6}]}, "structure": {"cell": {"a": 5.311, "c": 10.399}, "sites": [["Zn", "2a", 0, 0, 0], ["Ga", "2b", 0, 0, 0.5], ["Ga", "2c", 0, 0.5, 0.25], ["S", "8g", 0.241, 0.2503, 0.6301]], "relaxed_in": "r²SCAN", "starting_structure": "a calculated one from the Materials Project"}, "ground_state": {"method": "r²SCAN", "program": "our DFT code", "energy_above_hull_meV_per_atom": 0, "magnetic_order": "none"}, "notes_on_the_results": {"notes": ["VASP then ran HSE06 on five of the defect's structures and on the perfect cell, with the atoms held. Those are the states that were stable in r²SCAN or might become so, and the hybrid hasn't tested any other charge. The valence-band top is the perfect cell's highest level, moved by r²SCAN's step from its k-point to the true top, and the gap of 3.5 eV is HSE06's by our DFT code.", "As the Fermi level rises through the gap, the defect's charge goes from +2 to 0, then −2. (+2/0) lies 1.32 eV above the valence-band top and 2.23 eV below the conduction-band bottom. It takes more than one electron at once (negative U), and there the charge +1 lies 0.50 eV higher. (0/−2) lies 2.95 eV above the valence-band top and 0.60 eV below the conduction-band bottom. It takes more than one electron at once, but there the charge −1 lies 0.10 eV higher, so near that a negative U isn't shown.", "Counting from the valence-band top, the study from r²SCAN's energies, in the same gap, has (+2/0) at 1.24 eV; (0/−2) at 2.85 eV.", "At a charge of +2, its 2 nearest Ga (at first 2.29 Å away) move about 0.6 Å outwards, and its nearest Zn (at first 2.34 Å away) moves about 0.6 Å outwards. At a charge of 0, its 2 nearest Ga (at first 2.29 Å away) move about 0.4 Å inwards, and its nearest Zn (at first 2.34 Å away) moves about 0.55 Å outwards. At a charge of −2, one Zn atom nearby moves 1.1 Å towards the site, and then has 2 Ga at 2.46 to 2.51 Å and 2 S at 2.55 Å.", "HSE06 often makes so wide a gap too narrow, by a few tenths of an eV or, in the widest, by over 2 eV, so levels may lie further from one edge or both than is given, and one just inside the true gap may be missed."]}, "run_times": {"this_property": ["Our DFT code, r²SCAN single point (7 atoms, 75 k-points): 6 s on 4 vCPUs (AMD EPYC).", "Our DFT code, HSE06 single point with band energies (7 atoms, 75 k-points, bands at 3 k-points): 35 s on 16 vCPUs (AMD EPYC).", "Our DFT code, r²SCAN single point with band energies (7 atoms, 128 k-points, bands at 4 k-points): 7 s on 4 vCPUs (AMD EPYC).", "Our DFT code, r²SCAN DFPT Γ-point phonons, permittivity and Born charges with their ground state (7 atoms, 5×5×5 k-mesh, further k-points of its own for the field's response): 15 s on 16 vCPUs (AMD EPYC).", "pydefect, finite-size charge corrections, 18 runs: 2 to 3 s each on 4 vCPUs, summing to 49 s.", "Its runs, timed or not, include those on the perfect crystal, and the semilocal search for the defect's structures."]}}